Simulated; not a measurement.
{"property": "capture of carriers at a defect's level", "host": "zinc-blende CdTe", "formula": "CdTe", "space_group": "F-43m", "defect": "Os on a site of Cd", "symbol": "Os_Cd", "level": "(0/-1)", "series": ["Capture at the levels of Os_Cd in zinc-blende CdTe", "Capture at the (0/-1) level of Os_Cd in zinc-blende CdTe, alone and with a neighbouring defect", "Capture at the (0/-1) level of defects on a site of Cd in zinc-blende CdTe", "Capture at the (0/-1) level of Os on a cation's site, in several hosts"], "method": "Every value is calculated by DFT, and not measured, in our plane-wave PAW DFT code. Each is under its method's name: the screened hybrid HSE06; DD-r²SCAN, which is r²SCAN with a share of 1/ε∞ = 0.133 of unscreened exact exchange; the middle-range hybrid HISS; or plain r²SCAN, whose gap is too narrow. The cell has 216 sites, on r²SCAN's lattice, with one mean-value k-point and smooth cutoffs centred on 330 eV (HSE06 and HISS) and 540 eV (DD-r²SCAN and r²SCAN). The defect's runs and the band edges take large frozen cores for Cd and Te. Each charge's start came from a search of many sites, shapes and spins in r²SCAN and HSE06. HSE06 relaxed those starts. To find two states that a downhill path joins, one charge's structure is then given the other charge and relaxed. Each method relaxed both states at those spins, and followed each along the line through the minima, with closed shells kept unpolarised. Lower electronic states were searched for at both minima's structures, and not at the other points. The points take a looser SCF tolerance than the default, which moved a test's energy by under 0.2 meV. Where the carrier leaves its orbital on the defect, the difference of the two curves is extended as a straight line. Levels have Kumagai and Oba's correction (Phys. Rev. B 89, 195205), and count from that method's own band edges. The ions beyond the cell are added, as a second vibration that a point charge displaces, to the relaxation energies, Huang–Rhys factors, light, barriers and cross-sections. Cross-sections follow Alkauskas, Yan and Van de Walle (Phys. Rev. B 90, 075202), on each method's anharmonic curves. All take HSE06's electron–phonon coupling with the bands within 26 meV of the edge, uncorrected for the cell's charge, and a point charge's Sommerfeld factor at HSE06's harmonic mean mass. That analysis is by our own code. There is no spin–orbit coupling, dispersion term, vibrational entropy or narrowing of the gap by vibrations.", "lab_check": {"result": "This kind missed most of the marks that were set before it was compared with measurements. Only its levels passed. The figures are HSE06's, mostly for Si, Ge and GaN, and no gate oxide or silicon nitride was checked.", "levels": "Passed in HSE06 and DD-r²SCAN, and missed in the other two. 55 of 57 were found, and missed by 0.13 eV on average (10% of the gap), and by up to 0.67. DD-r²SCAN's missed by 0.13, HISS's by 0.18 and r²SCAN's by 0.28. Differences within a host missed by 0.14 eV, which is 90% of their mean size, though those over 0.2 eV had the right sign in 93% of pairs. The only three in oxides (Ga₂O₃ and ZnO) were all about 0.4 eV too shallow (34 to 71% of their depth). HSE06's gaps of GaN and AlN are 8% too narrow, and the other hybrids' 5 to 16% too wide. Oxides' gaps may be further off.", "relaxation_energies": "Missed. 20 were too large by 0.17 eV on average (53% of the measured mean), as an offset and not a factor, and the other hybrids' were larger still. In GaN about 0.07 eV of that comes from how the measured ones are defined. Changes within a host were good to 28%, and those over 0.1 eV had the right sign in 96% of pairs. Ten phonon energies were 37% too low, largely as they leave out the ions beyond the cell.", "light": "Missed. All 16 energies were too low, by 0.45 eV on average (17%; DD-r²SCAN's missed by 12% and HISS's by 11%) and by up to 1.3 in ZnO, though changes over 0.2 eV within a host all had the right sign. Ten widths in GaN were within 11% on average, but their order was unreliable.", "cross_sections": "Missed badly. 30 of 44 got a value. The 16 that release under three times their relaxation energy were off by a median factor of 10, and by up to 10⁵. The other 14 were off by a median factor of about 6,000, and by up to 10¹⁰ or more, nearly all too low, as were all 7 at attractive centres.", "barriers": "Missed. The cross-sections' own had a value for only 11, which missed by 0.02 eV on average, or as much as their size. Of the 16 classical barriers on the curves, 8 were under 0.1 eV, and the rest were 0.12 to 2.3 eV. So a high barrier or a small cross-section here doesn't show that the real capture is slow."}, "known_error": "A random sample, of 69 levels of 25 defects, was repeated in HSE06 in a cell about twice as large, at one k-point. In gaps over 2 eV the levels moved by 0.3% of the gap on average, the relaxation energies by 1.5% of their mean and the barriers by 5% of theirs. In narrower gaps those were 1.3%, 7% and 27%, the last mostly in a few cases. Cross-sections typically moved under twofold, but at worst by over 10⁵ (in Ge). By the later, fuller set of those repeats, about one in nine distances between the minima, and one in seven Huang–Rhys factors, moved by 10% or more. Searching 26 crossings in all coordinates changed their barriers by about 20% of their mean, and lowered 5 by over 0.1 eV. In a small cell, VASP's HSE06 repeated 172 sums of the two relaxation energies to 0.3% of their mean in the wider gaps, and to 0.5% in the narrower. In one more it ended in another electronic state, and was 55% higher. A barrier that rests on an extended curve is rough. Searching 47 defects again, with three times the random moves, found a state that was over 0.1 eV lower at 5 of their 154 stable charges (3%), all in oxides.", "definitions": "Q is the mass-weighted distance along the straight line from the higher charge's minimum (x = 0) to the lower's (x = 1). A charge's relaxation energy is its energy at the other's structure above its own minimum. Its phonon energy is from the cell's curvature along Q about that minimum, and its Huang–Rhys factor counts the phonons in its relaxation. A barrier on the curves is the least classical energy at which the two states meet, with the carrier at its band's edge. Tunnelling or a crossing off the line can make a real activation energy far lower, and a repulsive centre's field adds to it. Marcus's is (released − λ)²/4λ, for the mean relaxation energy λ, where the two are within twofold. A capture is inverted if it releases more than the final charge's relaxation energy. Light's energies are vertical ones, between the level and that band's edge. They're given where they lie in the gap and both charges keep the carrier on the defect, and don't show that it glows. A width is at half height, for a Gaussian. It takes one vibration along the line for all those in the cell, and so is narrower than they would give wherever soft and stiff ones both take part. A cross-section is for direct capture by many phonons alone, into one final structure, and is the coefficient over √(3kT/m), with the density-of-states mass. It leaves out capture through excited or hydrogen-like states, other vibrations, Auger capture and light, so a real one can be far larger. The carrier is taken to be in its band, though many oxides trap holes by themselves. A host's atom between the sites, with an empty site beside it, has sometimes just swung aside by about 1 Å, with its bonds whole. A small v is a vacancy.", "notes_with_values_in_HSE06_unless_they_name_another_method": ["Some of these results are doubtful; see the notes after them."], "band_gap_eV": {"HSE06": 1.51, "DD-r²SCAN": 1.8, "HISS": 1.85, "r²SCAN": 1.17}, "level_above_valence_band_eV": {"HSE06": 1.35, "DD-r²SCAN": 1.42, "HISS": 1.45, "r²SCAN": 1.13}, "distance_between_the_minima_u½Å": {"HSE06": 4.51, "DD-r²SCAN": 4.46, "HISS": 4.4, "r²SCAN": 4.42}, "longest_move_of_an_atom_Å": {"HSE06": 0.16, "DD-r²SCAN": 0.15, "HISS": 0.17, "r²SCAN": 0.14}, "part_of_each_relaxation_energy_from_ions_beyond_the_cell_eV": 0.04, "states": [{"charge": 0, "net_spin_μB": 2, "structure_in_HSE06": "One Os lies on a 4-fold site of Cd, with 4 Te at 2.59 to 2.64 Å.", "relaxation_energy_eV": {"HSE06": 0.21, "DD-r²SCAN": 0.21, "HISS": 0.22, "r²SCAN": 0.18}, "phonon_energy_meV": {"HSE06": 8, "DD-r²SCAN": 8, "HISS": 9, "r²SCAN": 8}, "Huang_Rhys_factor": {"HSE06": 23.0, "DD-r²SCAN": 22.0, "HISS": 22.0, "r²SCAN": 20.0}}, {"charge": -1, "net_spin_μB": 3, "structure_in_HSE06": "One Os lies on a 4-fold site of Cd, with 4 Te at 2.65 Å.", "relaxation_energy_eV": {"HSE06": 0.22, "DD-r²SCAN": 0.22, "HISS": 0.23, "r²SCAN": 0.19}, "phonon_energy_meV": {"HSE06": 9, "DD-r²SCAN": 9, "HISS": 9, "r²SCAN": 8}, "Huang_Rhys_factor": {"HSE06": 23.0, "DD-r²SCAN": 22.0, "HISS": 23.0, "r²SCAN": 20.0}}], "electron_capture": {"reaction": "Os_Cd(0) + e⁻ → Os_Cd(-1)", "centre": "neutral", "energy_released_eV": {"HSE06": 0.17, "DD-r²SCAN": 0.38, "HISS": 0.4, "r²SCAN": 0.04}, "barrier_on_the_curves_eV": {"HSE06": 0.0, "DD-r²SCAN": 0.03, "HISS": 0.03, "r²SCAN": 0.03}, "Marcus's_barrier_eV": {"HSE06": 0.0, "DD-r²SCAN": 0.03, "HISS": 0.03, "r²SCAN": 0.03}, "emitted_light_eV": {"DD-r²SCAN": 0.16, "HISS": 0.17}, "its_width_at_0_K_eV": {"DD-r²SCAN": 0.11, "HISS": 0.12}, "absorbed_light_that_frees_the_carrier_eV": {"HSE06": 0.38, "DD-r²SCAN": 0.58, "HISS": 0.63, "r²SCAN": 0.22}, "direct_multiphonon_cross_section_at_300_K_cm²": {"HSE06": 3.9e-16, "DD-r²SCAN": 3.1e-16, "HISS": 2.8e-16, "r²SCAN": 7.2e-17}, "its_range_among_the_hybrids_in_decades": 0.1, "in_HSE06": {"coupling_eV_per_u½Å": 0.0019, "coupling_taken_at": "Os_Cd(-1)", "Sommerfeld_factor_at_300_K": 1.0, "coefficient_at_300_K_cm³_per_s": 1.5e-08, "cross_section_cm²": {"150 K": 7.1e-16, "450 K": 2.7e-16}, "its_activation_energy_near_300_K_eV": -0.02}}, "hole_capture": {"reaction": "Os_Cd(-1) + h⁺ → Os_Cd(0)", "centre": "attractive", "energy_released_eV": {"HSE06": 1.35, "DD-r²SCAN": 1.42, "HISS": 1.45, "r²SCAN": 1.13}, "barrier_rests_on_an_extended_curve_in": "HSE06, DD-r²SCAN, HISS and r²SCAN", "barrier_on_the_curves_eV": {"HSE06": 1.58, "DD-r²SCAN": 2.01, "HISS": 1.86, "r²SCAN": 1.33}, "Marcus's_barrier_eV": {"HSE06": 1.49, "DD-r²SCAN": 1.74, "HISS": 1.63, "r²SCAN": 1.22}, "emitted_light_eV": {"HSE06": 1.13, "DD-r²SCAN": 1.21, "HISS": 1.22, "r²SCAN": 0.95}, "its_width_at_0_K_eV": {"HSE06": 0.11, "DD-r²SCAN": 0.11, "HISS": 0.11, "r²SCAN": 0.1}, "absorbed_light_that_frees_the_carrier_eV": {"DD-r²SCAN": 1.64, "HISS": 1.68}, "doubts_on_the_cross_section": "In HSE06 the capture releases over three times its relaxation energy, where one vibration gives far too little, and other routes usually take over. An attractive centre often captures much faster through its hydrogen-like states.", "direct_multiphonon_cross_section_at_300_K_cm²": {"HSE06": "under 1e-24", "DD-r²SCAN": "under 1e-24", "HISS": "under 1e-24", "r²SCAN": "under 1e-24"}, "in_HSE06": {"coupling_eV_per_u½Å": 0.0042, "coupling_taken_at": "Os_Cd(0)", "Sommerfeld_factor_at_300_K": 7.1}}, "agreement_between_methods": {"the_level_lies": {"in the gap's upper half": "HSE06, DD-r²SCAN, HISS and r²SCAN"}, "the_lower_barrier_on_the_curves_is": {"the electron's": "HSE06, DD-r²SCAN, HISS and r²SCAN"}, "the_electron's_capture_is": {"not inverted": "HSE06 and r²SCAN", "inverted": "DD-r²SCAN and HISS"}, "the_hole's_capture_is": {"inverted": "HSE06, DD-r²SCAN, HISS and r²SCAN"}, "range_of_λ_among_the_hybrids_as_percent_of_its_mean": 8}, "atoms_in_HSE06": {"orbital_that_takes_the_carrier": "By Löwdin's projections at x = 0.5 and one k-point, which can make like atoms differ, it has 51% on Os1 (mostly d) and 20% on Te1 (mostly p), and 2% on the half of the atoms that is furthest from the defect.", "bonds_and_near_distances_that_change_most_Å_from_0_to_-1": ["Cd3–Te1 2.889 → 2.820", "Cd4–Te1 2.888 → 2.820", "Te1–Os1 2.589 → 2.655", "Cd5–Te1 2.883 → 2.820", "Cd1–Te3 2.878 → 2.820", "Cd2–Te2 2.878 → 2.820"], "columns": "atom | place at x = 0, in Å from the defect's middle | move to x = 1, in Å | moments at x = 0 and 1, in μB | Bader charges likewise", "nearest_atoms": ["Os1 | 0.00 0.00 0.00 | -0.06 -0.05 0.05 | 1.38 2.12 | 0.03 -0.04", "Te1 | -1.48 -1.50 1.50 | -0.11 -0.08 0.08 | 0.03 0.11 | -0.37 -0.48", "Te2 | 1.44 -1.66 -1.46 | 0.04 0.07 -0.03 | 0.09 0.11 | -0.47 -0.48", "Te3 | 1.44 1.46 1.66 | 0.04 0.03 -0.07 | 0.09 0.11 | -0.47 -0.48", "Te4 | -1.65 1.46 -1.47 | 0.06 0.01 -0.01 | 0.10 0.10 | -0.48 -0.48", "Cd1 | 3.14 3.15 0.08 | 0.02 0.02 0.01 | 0.00 0.02 | 0.62 0.61", "Cd2 | 3.14 -0.08 -3.16 | 0.02 -0.01 -0.01 | 0.00 0.02 | 0.62 0.61", "Cd3 | -3.24 -3.25 0.02 | -0.04 -0.03 0.07 | 0.01 0.02 | 0.62 0.61", "Cd4 | -3.24 -0.02 3.25 | -0.04 -0.07 0.03 | 0.01 0.02 | 0.62 0.61", "Cd5 | -0.02 -3.26 3.26 | -0.08 -0.02 0.02 | 0.01 0.02 | 0.61 0.61"]}, "curves_in_HSE06": {"columns": "x | Q in u½Å | the cell's energy in eV above its own minimum, of Os_Cd(0) | of Os_Cd(-1). Brackets mark a point that the curve leaves out, as one charge's electrons are changing their state there or before it, and a dash one that wasn't obtained.", "points": ["-3.92 | -17.68 | 2.597 | –", "-2.87 | -12.93 | 1.397 | –", "-1.87 | -8.45 | 0.599 | (1.297)", "-0.90 | -4.07 | 0.140 | 0.620", "0.00 | 0.00 | 0.000 | 0.175", "0.25 | 1.13 | 0.011 | 0.099", "0.50 | 2.26 | 0.043 | 0.044", "0.75 | 3.38 | 0.097 | 0.011", "1.00 | 4.51 | 0.172 | 0.000", "1.89 | 8.53 | (0.450) | 0.143", "2.82 | 12.72 | – | 0.603", "3.76 | 16.98 | – | 1.401", "4.75 | 21.46 | – | 2.599"]}, "host_crystal": {"primitive_cell_Å": ["3.2787 -3.2787 0.0000", "-3.2787 0.0000 -3.2787", "3.2787 3.2787 0.0000"], "supercell_matrix": [[-3, -6, -3], [-3, 0, 3], [-3, 0, -3]], "nearest_image_Å": 19.7, "means_over_directions_in_r²SCAN": {"optical_permittivity": 7.52, "static_permittivity": 10.7, "mean_longitudinal_optical_phonon_meV": 20}, "masses_of_one_band_and_valley_in_HSE06": {"electron": {"density_of_states": 0.097, "harmonic_mean": 0.097}, "hole": {"density_of_states": 0.79, "harmonic_mean": 0.22}}}, "notes_on_the_results": {"notes_with_values_in_HSE06_unless_they_name_another_method": ["In the search for starts Os_Cd(0) had another spin within 0.1 eV, so its spin is undecided.", "At the other charge's structure Os_Cd(0) has a lower electronic state than the one whose values are given: by 0.05 eV in HSE06 (net spin 4 μB), 0.08 eV in DD-r²SCAN (net spin 4 μB) and 0.23 eV in HISS (net spin 4 μB)."]}, "run_times": ["HSE06 relaxation and search for lower electronic states in our DFT code, 3 runs (216 atoms): 52 to 192 s each on one H100.", "HSE06 in our DFT code: both charges' relaxations, the points of both curves, and the searches for lower electronic states (216 atoms): 791 s on one H100.", "HSE06 relaxation of the perfect supercell, and band edges in the primitive cell, in our DFT code (216 atoms): 21 s on one H100.", "HSE06 electron–phonon couplings with the band edges in our DFT code (216 atoms): 472 s on one H100.", "DD-r²SCAN in our DFT code: both charges' relaxations, the points of both curves, and the searches for lower electronic states (216 atoms): 2,425 s on one H100.", "DD-r²SCAN relaxation of the perfect supercell, and band edges in the primitive cell, in our DFT code (216 atoms): 25 s on one H100.", "HISS in our DFT code: both charges' relaxations, the points of both curves, and the searches for lower electronic states (216 atoms): 1,248 s on one H100.", "HISS relaxation of the perfect supercell, and band edges in the primitive cell, in our DFT code (216 atoms): 27 s on one H100.", "r²SCAN in our DFT code: both charges' relaxations, the points of both curves, and the searches for lower electronic states (216 atoms): 10,832 s on 32 vCPUs (AMD EPYC 9755).", "r²SCAN relaxation of the perfect supercell, and band edges in the primitive cell, in our DFT code (216 atoms): 107 s on 32 vCPUs (Intel Xeon)."]}